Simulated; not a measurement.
{"formula": "CoSO4·H2O", "space_group": "C2/c", "property": "electronic permittivity and Born charges", "method": {"name": "HSE06 perturbation theory, with the ions held, on the structure from r²SCAN+U (U = 2.3 eV on Co), in its magnetic order", "program": "dft", "known_error": "In our tests of HSE06 on 15 magnetic insulators, beside four in which it gave no value or didn't finish, the electronic permittivity was typically 6% from the measured one, and no crystal's mean error was much over 10%, except in two compounds of Eu, whose values were 20 and 51% too high, but no tested crystal was molecular or hydrogen-bonded."}, "notes": ["The indices and the reflectance, at normal incidence, hold well below the gap and above the vibrations, and the polarisability is by Clausius and Mossotti's relation. A single permittivity is a mean over directions, and the single index and the reflectance follow from the mean electronic permittivity. The principal indices are listed lowest first, and the birefringence is their spread.", "Tensors have x along a and y in the plane of a and b, and a Born tensor is that of the atom at its site's listed position, with a row for each direction of the field. An element's sites are numbered in the structure's order.", "The structure's stability wasn't tested in HSE06.", "The remaining notes are on the crystal's structure and ground state.", "In our tests on oxides, the gap in r²SCAN with a U missed measured ones by 0.5 eV on average, and was about as often too wide as too narrow.", "r²SCAN+U can choose the wrong magnetic order, or give one to a crystal that really has none."], "structure": {"cell": {"a": 6.897, "b": 7.704, "c": 7.446, "beta": 116.34}, "sites": [["Co", "4c", 0.25, 0.25, 0], ["H", "8f", 0.0856, 0.0388, 0.7045], ["S", "4e", 0, 0.408, 0.25], ["O", "4e", 0, 0.8866, 0.25], ["O", "8f", 0.0172, 0.2987, 0.0959], ["O", "8f", 0.1962, 0.4798, 0.8428]], "relaxed_in": "r²SCAN+U (U = 2.3 eV on Co)", "starting_structure": "a measured one from the Crystallography Open Database"}, "values": {"electronic_permittivity": 2.68, "refractive_index": 1.64, "principal_refractive_indices": [1.601, 1.631, 1.681], "birefringence": 0.079, "reflectance_below_the_gap": 0.058, "electronic_polarisability_Å3_per_formula_unit": 7.6, "electronic_permittivity_tensor": [[2.79, 0, -0.09], [0, 2.66, 0], [-0.09, 0, 2.6]], "born_charges_e": [{"site": "Co", "mean": 2.36, "tensor": [[2.26, -0.33, 0.02], [-0.34, 2.45, -0.16], [-0.34, -0.13, 2.37]]}, {"site": "H", "mean": 0.67, "tensor": [[1.15, -0.29, -0.16], [-0.23, 0.46, 0.08], [-0.09, 0.02, 0.4]]}, {"site": "S", "mean": 3.8, "tensor": [[3.92, 0, -0.53], [0, 3.73, 0], [0.21, 0, 3.74]]}, {"site": "O1", "mean": -1.19, "tensor": [[-1.5, 0, -0.05], [0, -0.87, 0], [-0.16, 0, -1.19]]}, {"site": "O2", "mean": -1.53, "tensor": [[-1.63, 0.52, 0.72], [0.48, -1.4, -0.55], [0.57, -0.51, -1.56]]}, {"site": "O3", "mean": -1.62, "tensor": [[-1.85, 0.51, -0.28], [0.43, -1.72, 0.57], [-0.33, 0.58, -1.3]]}]}, "measured": ["Measured: refractive index 1.639."], "ground_state": {"method": "r²SCAN+U", "program": "dft", "energy_above_hull_meV_per_atom": 0, "magnetic_order": "antiferromagnetic"}, "run_times": {"this_property": ["HSE06 single point (36 atoms, 8 k-points, spin-polarised): 7.5 min on 16 vCPUs (AMD EPYC).", "HSE06 DFPT permittivity and Born charges with their ground state (36 atoms, 8 k-points, further k-points of its own for the field's response, spin-polarised): 4.8 min on 32 vCPUs (AMD EPYC).", "Together these used 4.6 vCPU-hours."]}}